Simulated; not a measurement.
{"series": "Ru(cyclo[CH2CHCHCHCHCH])* → Ru* + cyclo[CH2CHCHCHCHCH]* on Ru(0001)", "what_changes": "the layer that covers the face", "about": "These values are gathered from the members' own records, and the series may have further members that aren't given here. A pair of members is compared in the methods that have both. The methods disagree on it if two put it in opposite orders, each by more than any stated margin, and it's otherwise too close to tell if one is within that margin. Signs are counted likewise. A percentage is null where the mean size is within the margin. Agreement between methods doesn't show that they're right.", "quantities": [{"quantity": "the top above the reactants, in eV", "methods_and_checks": ["Plane-wave PAW DFT. rev-vdW-DF2 made the structures and vibrations, from starts that learned potentials proposed, and r²SCAN+rVV10, optB88-vdW and RPBE are single points on those structures. optB88-vdW is close kin to rev-vdW-DF2, so their agreement shows little. RPBE has no dispersion, so it binds large fragments too weakly, to the slab and to each other. A star marks what is adsorbed. Energies are electronic, with no zero-point energy unless they say so. PET-MAD ran with D3 dispersion. A covered cell keeps its whole layer, and no barrier to getting through that is counted. Against 15 barriers of small molecules on Ru, Rh, Ir and NiAl, derived from measurements (three are those of functionals that match molecular beams, one of them RPBE), the mean absolute error was 0.41 eV (46% of the mean size) in rev-vdW-DF2, 0.50 (55%) in r²SCAN+rVV10, 0.35 (39%) in optB88-vdW and 0.16 (18%) in RPBE. On average rev-vdW-DF2 put the 7 from the gas 0.56 eV (77%) too low, the 5 splittings on the surface 0.29 eV (31%) too low and the 3 recombinations 0.28 eV (22%) too high. In rev-vdW-DF2, 29 differences between them of over 0.2 eV (0.87 on average) were 58% off, and 86% had the right sign. So rev-vdW-DF2 missed our pass mark (0.2 eV and 25%, with differences under 50% off and 85% right in sign). RPBE met it. Trends between faces are barely tested. No measured case had a halogen, a precursor or a large ligand, or was on Mo or a silicide. That check is of clean faces. Among spectators only two values were checked, water's binding among O on Ru and CO's barrier to burning among O on Rh (with 0.44 of a layer, against the measured 0.5), and the mean absolute error was 0.18 eV (20% of the mean size) in rev-vdW-DF2, 0.33 (37%) in r²SCAN+rVV10, 0.18 (21%) in optB88-vdW and 0.27 (30%) in RPBE. These are too few for a pass."], "members": [{"member": "CO*, 4 in the cell, or 3.9 a nm²", "note": "Its own record lists doubts.", "rev-vdW-DF2": 0.8, "r²SCAN+rVV10": 0.85, "optB88-vdW": 0.94, "RPBE": 1.67}, {"member": "O*, 10 in the cell, or 9.8 a nm²", "note": "The reactants are still whole on both sides of this saddle, so it only changes how they're bound. Its own record lists doubts. ", "rev-vdW-DF2": 2.76, "r²SCAN+rVV10": 2.75, "optB88-vdW": 2.85, "RPBE": 3.67}], "agreement": {"margin": 0.05, "all methods but RPBE": {"on_each_member's_sign": {"agree": 2, "disagree": 0}, "on_each_pair's_order": {"agree": 1, "disagree": 0}}, "all methods": {"on_each_member's_sign": {"agree": 2, "disagree": 0}, "on_each_pair's_order": {"agree": 1, "disagree": 0}}, "r²SCAN+rVV10 against rev-vdW-DF2": {"on_each_member's_sign": {"agree": 2, "disagree": 0}, "on_each_pair's_order": {"agree": 1, "disagree": 0}, "mean_difference": 0.02, "mean_absolute_difference_as_percent_of_the_mean_size": 1.7, "mean_absolute_difference_in_changes_between_members_as_percent_of_their_mean_size": 3.1}, "optB88-vdW against rev-vdW-DF2": {"on_each_member's_sign": {"agree": 2, "disagree": 0}, "on_each_pair's_order": {"agree": 1, "disagree": 0}, "mean_difference": 0.115, "mean_absolute_difference_as_percent_of_the_mean_size": 6.5, "mean_absolute_difference_in_changes_between_members_as_percent_of_their_mean_size": 2.6}, "RPBE against rev-vdW-DF2": {"on_each_member's_sign": {"agree": 2, "disagree": 0}, "on_each_pair's_order": {"agree": 1, "disagree": 0}, "mean_difference": 0.89, "mean_absolute_difference_as_percent_of_the_mean_size": 50.0, "mean_absolute_difference_in_changes_between_members_as_percent_of_their_mean_size": 2.0}}}]}